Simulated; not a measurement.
{"formula": "Ca5P4", "space_group": "Cmce", "property": "band gap", "method": {"name": "HSE06, without phonons or spin–orbit coupling, but for the values that name the coupling", "program": "dft", "known_error": "In our tests on 150 semiconductors to which it gave 1 to 4 eV, HSE06 missed the measured gap by 0.3 eV on average, and was up to about 1 eV too narrow in ionic ones."}, "notes": ["HSE06's band edges were sought on its k-mesh, at points where the ground state's bands lie at or near their edges, and where its own levels pointed to a narrower gap. So a place that symmetry doesn't fix is usually taken from those bands, and is only rough.", "Coordinates of k are in the reciprocal axes of the conventional cell."], "values": {"band_gap_eV": 1.29, "gap_type": "indirect", "valence_top_at": "zone-boundary point k = (1, 0, 0)", "conduction_bottom_at": "zone-boundary point k = (0, 0, 0.5)", "least_direct_gap_eV": 1.74, "least_direct_gap_at": "near k = (0, 0.23, 0.22)", "band_gap_with_spin_orbit_eV": 1.29}, "structure": {"cell": {"a": 14.908, "b": 7.499, "c": 7.533}, "sites": [["Ca", "4a", 0, 0, 0], ["Ca", "16g", 0.147, 0.1688, 0.3364], ["P", "8d", 0.1962, 0, 0], ["P", "8f", 0, 0.1076, 0.6073]], "relaxed_in": "r²SCAN", "starting_structure": "a calculated one from the Open Quantum Materials Database"}, "ground_state": {"method": "r²SCAN", "program": "dft", "energy_above_hull_meV_per_atom": 0, "band_gap_eV": 0.88, "magnetic_order": "none"}, "notes_on_the_results": {"notes": ["Spin–orbit coupling doesn't change the gap in r²SCAN on this structure, and so is taken not to change HSE06's."]}, "run_times": {"this_property": ["HSE06 single point with band energies (18 atoms, 36 k-points, bands at 6 k-points): 35 s on 16 vCPUs (AMD EPYC).", "r²SCAN+SOC single point with band energies (18 atoms, 36 k-points, with a search for the band edges over many further k-points): 20 s on 16 vCPUs (AMD EPYC).", "Together these used 15 vCPU-minutes.", "Of these, the runs added for a study of the band edges with spin–orbit coupling (methods run: r²SCAN+SOC) used 5.3 vCPU-minutes.", "A calculation may also rest on runs that weren't added for it."]}}